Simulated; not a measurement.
{"material": "amorphous Ba₂Ga₂O₅ on 4H-SiC", "family": "amorphous insulators on GaN and silicon carbide", "design": {"channel": "4H-SiC", "host": "Ba", "guest": "Ga", "share": 0.5, "nitrogen": 0}, "what": "one periodic stack of amorphous Ba₂Ga₂O₅ and 4H-SiC(0001), with two interfaces", "formula": "Ba22Ga22C120H24O67Si120", "method": "Quenched from the melt with the learned potential PET-MAD, and partly relaxed in r²SCAN with the channel's inner planes held. The barriers use this stack's line-up, HSE06 edges for the channel, and dielectric-dependent PBE0 edges for the vibrating glass. The channel is two mirrored halves, whose backs are capped with hydrogen and face each other across a gap.", "check_against_measurements": {"summary": "Barriers for holes were compared with 18 photoemission values from three groups, mostly of simple oxides on GaN. A change of insulator within one group's values was 0.63 eV off, against 1.03 eV for predicting no change, but among the metal oxides alone it was hardly better than predicting no change. Barriers for electrons failed the same check (1.6 eV off, no better than no change), and oxynitrides, the interface's own dipole and the other properties are unchecked.", "properties": {"barrier for holes": {"bar": "missed, with an error in a change of 0.63 eV, where 0.5 was allowed and predicting no change gives 1.03", "least_change_taken_as_resolved": "0.65 eV"}}, "failed": {"barrier for electrons": "an error in a change of 1.63 eV, against a bar of 0.50 and 1.60 for predicting no change"}}, "known_limit": "Against 12 measured cases on GaN and SiC, ten of this method's conduction edges were within about 0.8 eV, as often high as low. MgO's was about 3 eV too low, and that of an oxide of Al and Ti 1.5 eV too high. So a change in the barrier for electrons between insulators was no better than predicting none.", "caveats": ["By our own rule, a cell is partly crystallised if its cations' strongest Bragg peak is over half a perfect crystal's. Glassy ones have 0.15 to 0.4 of it, and some lie between.", "The hybrid's gaps of these glasses can miss those of real films by about 2 eV either way. Silica's is 9.9 eV against a measured 8.9 (Afanas'ev and Stesmans, 2000), and MgO's barriers on GaN are 2.3 eV for holes and 0.1 for electrons, against a measured 1.2 and 2.8 (Supardan and colleagues, 2019)."], "quench_ps": 13.8, "partly_crystallised": false, "strongest_bragg_peak_of_the_cations": 0.244, "barriers_ev": {"electrons": 0.175, "holes": 1.806}, "r2scan_gap_at_one_k_point_ev": 1.679, "largest_force_left_ev_angstrom": 0.196, "structure_from_learned_potential": {"lattice_angstrom": [[9.228, 5.328, 0.0], [-9.228, 5.328, 0.0], [0.0, 0.0, 49.605]], "sites_fractional": [["Si", 0.0036, 0.5068, 0.5514], ["Si", 0.1668, 0.8349, 0.5544], ["Si", 0.004, 0.0044, 0.5553], ["Si", 0.1698, 0.3377, 0.5524], ["Si", 0.3297, 0.6671, 0.5531], ["Si", 0.3349, 0.1718, 0.5544], ["Si", 0.4975, 0.5007, 0.5516], ["Si", 0.6702, 0.8363, 0.553], ["Si", 0.5005, 0.003, 0.5435], ["Si", 0.6649, 0.3393, 0.5536], ["Si", 0.8349, 0.6715, 0.5526], ["Si", 0.835, 0.1726, 0.553], ["C", 0.1684, 0.6714, 0.5393], ["C", 0.333, 0.0028, 0.5399], ["C", 0.1684, 0.1695, 0.5405], ["C", 0.3337, 0.5043, 0.5391], ["C", 0.5008, 0.8342, 0.5405], ["C", 0.5003, 0.3353, 0.5398], ["C", 0.6668, 0.6697, 0.5395], ["C", 0.8347, 0.0046, 0.5411], ["C", 0.6681, 0.1726, 0.5399], ["C", 0.833, 0.5022, 0.5402], ["C", 0.0022, 0.8373, 0.5406], ["C", 0.0006, 0.3364, 0.5398], ["Si", 0.1664, 0.6672, 0.5017], ["Si", 0.3317, 0.0004, 0.5012], ["Si", 0.1669, 0.1671, 0.5025], ["Si", 0.3329, 0.5003, 0.5016], ["Si", 0.4999, 0.8319, 0.5012], ["Si", 0.4999, 0.3338, 0.5019], ["Si", 0.6671, 0.6673, 0.5017], ["Si", 0.8345, 0.0008, 0.5025], ["Si", 0.6679, 0.1689, 0.501], ["Si", 0.833, 0.5007, 0.502], ["Si", 0.0003, 0.834, 0.5025], ["Si", 0.0005, 0.3335, 0.5018], ["C", 0.1667, 0.5, 0.4891], ["C", 0.3333, 0.8333, 0.4891], ["C", 0.1667, 1.0, 0.4891], ["C", 0.3333, 0.3333, 0.4891], ["C", 0.5, 0.6667, 0.4891], ["C", 0.5, 0.1667, 0.4891], ["C", 0.6667, 0.5, 0.4891], ["C", 0.8333, 0.8333, 0.4891], ["C", 0.6667, 1.0, 0.4891], ["C", 0.8333, 0.3333, 0.4891], ["C", 0.0, 0.6667, 0.4891], ["C", 0.0, 0.1667, 0.4891], ["Si", 0.1667, 0.5, 0.4509], ["Si", 0.3333, 0.8333, 0.4509], ["Si", 0.1667, 1.0, 0.4509], ["Si", 0.3333, 0.3333, 0.4509], ["Si", 0.5, 0.6667, 0.4509], ["Si", 0.5, 0.1667, 0.4509], ["Si", 0.6667, 0.5, 0.4509], ["Si", 0.8333, 0.8333, 0.4509], ["Si", 0.6667, 1.0, 0.4509], ["Si", 0.8333, 0.3333, 0.4509], ["Si", 0.0, 0.6667, 0.4509], ["Si", 0.0, 0.1667, 0.4509], ["C", 0.1667, 0.6667, 0.4382], ["C", 0.3333, 0.0, 0.4382], ["C", 0.1667, 0.1667, 0.4382], ["C", 0.3333, 0.5, 0.4382], ["C", 0.5, 0.8333, 0.4382], ["C", 0.5, 0.3333, 0.4382], ["C", 0.6667, 0.6667, 0.4382], ["C", 0.8333, 0.0, 0.4382], ["C", 0.6667, 0.1667, 0.4382], ["C", 0.8333, 0.5, 0.4382], ["C", 0.0, 0.8333, 0.4382], ["C", 0.0, 0.3333, 0.4382], ["Si", 0.1667, 0.6667, 0.4002], ["Si", 0.3333, 0.0, 0.4002], ["Si", 0.1667, 0.1667, 0.4002], ["Si", 0.3333, 0.5, 0.4002], ["Si", 0.5, 0.8333, 0.4002], ["Si", 0.5, 0.3333, 0.4002], ["Si", 0.6667, 0.6667, 0.4002], ["Si", 0.8333, 0.0, 0.4002], ["Si", 0.6667, 0.1667, 0.4002], ["Si", 0.8333, 0.5, 0.4002], ["Si", 0.0, 0.8333, 0.4002], ["Si", 0.0, 0.3333, 0.4002], ["C", 1.0, 0.5, 0.3876], ["C", 0.1667, 0.8333, 0.3876], ["C", 0.0, 0.0, 0.3876], ["C", 0.1667, 0.3333, 0.3876], ["C", 0.3333, 0.6667, 0.3876], ["C", 0.3333, 0.1667, 0.3876], ["C", 0.5, 0.5, 0.3876], ["C", 0.6667, 0.8333, 0.3876], ["C", 0.5, 1.0, 0.3876], ["C", 0.6667, 0.3333, 0.3876], ["C", 0.8333, 0.6667, 0.3876], ["C", 0.8333, 0.1667, 0.3876], ["Si", 1.0, 0.5, 0.3494], ["Si", 0.1667, 0.8333, 0.3494], ["Si", 0.0, 0.0, 0.3494], ["Si", 0.1667, 0.3333, 0.3494], ["Si", 0.3333, 0.6667, 0.3494], ["Si", 0.3333, 0.1667, 0.3494], ["Si", 0.5, 0.5, 0.3494], ["Si", 0.6667, 0.8333, 0.3494], ["Si", 0.5, 1.0, 0.3494], ["Si", 0.6667, 0.3333, 0.3494], ["Si", 0.8333, 0.6667, 0.3494], ["Si", 0.8333, 0.1667, 0.3494], ["C", 0.1667, 0.6667, 0.3367], ["C", 0.3333, 0.0, 0.3367], ["C", 0.1667, 0.1667, 0.3367], ["C", 0.3333, 0.5, 0.3367], ["C", 0.5, 0.8333, 0.3367], ["C", 0.5, 0.3333, 0.3367], ["C", 0.6667, 0.6667, 0.3367], ["C", 0.8333, 0.0, 0.3367], ["C", 0.6667, 0.1667, 0.3367], ["C", 0.8333, 0.5, 0.3367], ["C", 0.0, 0.8333, 0.3367], ["C", 0.0, 0.3333, 0.3367], ["H", 0.1667, 0.6667, 0.3151], ["H", 0.3333, 0.0, 0.3151], ["H", 0.1667, 0.1667, 0.3151], ["H", 0.3333, 0.5, 0.3151], ["H", 0.5, 0.8333, 0.3151], ["H", 0.5, 0.3333, 0.3151], ["H", 0.6667, 0.6667, 0.3151], ["H", 0.8333, 0.0, 0.3151], ["H", 0.6667, 0.1667, 0.3151], ["H", 0.8333, 0.5, 0.3151], ["H", 0.0, 0.8333, 0.3151], ["H", 0.0, 0.3333, 0.3151], ["Si", 0.9959, 0.499, 0.9993], ["Si", 0.1672, 0.835, 0.9986], ["Si", 0.9993, 0.0008, 0.9997], ["Si", 0.166, 0.3345, 0.9991], ["Si", 0.3336, 0.6676, 0.9991], ["Si", 0.3312, 0.1672, 0.0002], ["Si", 0.4997, 0.5022, 0.0002], ["Si", 0.6679, 0.8358, 0.9998], ["Si", 0.4994, 0.9999, 0.0002], ["Si", 0.6615, 0.3297, 0.001], ["Si", 0.8316, 0.6669, 0.9997], ["Si", 0.832, 0.168, 0.0011], ["C", 0.1654, 0.6667, 0.0111], ["C", 0.3321, 0.0, 0.0126], ["C", 0.1652, 0.1678, 0.0124], ["C", 0.3318, 0.5006, 0.0122], ["C", 0.4996, 0.8333, 0.0124], ["C", 0.4973, 0.3342, 0.0127], ["C", 0.6669, 0.6685, 0.0126], ["C", 0.8331, 0.0007, 0.0128], ["C", 0.6647, 0.1656, 0.0132], ["C", 0.8305, 0.4994, 0.0126], ["C", 0.9998, 0.8335, 0.0116], ["C", 0.0003, 0.3356, 0.0125], ["Si", 0.1666, 0.6667, 0.0502], ["Si", 0.3328, 0.9997, 0.0507], ["Si", 0.1663, 0.1669, 0.0506], ["Si", 0.3328, 0.5, 0.0505], ["Si", 0.4999, 0.8332, 0.0506], ["Si", 0.4994, 0.3336, 0.0508], ["Si", 0.6668, 0.667, 0.0507], ["Si", 0.8332, 0.9999, 0.0508], ["Si", 0.6662, 0.1663, 0.0511], ["Si", 0.833, 0.5, 0.0507], ["Si", 0.0002, 0.8335, 0.0503], ["Si", 0.0004, 0.3341, 0.0506], ["C", 0.1667, 0.5, 0.0633], ["C", 0.3333, 0.8333, 0.0633], ["C", 0.1667, 1.0, 0.0633], ["C", 0.3333, 0.3333, 0.0633], ["C", 0.5, 0.6667, 0.0633], ["C", 0.5, 0.1667, 0.0633], ["C", 0.6667, 0.5, 0.0633], ["C", 0.8333, 0.8333, 0.0633], ["C", 0.6667, 1.0, 0.0633], ["C", 0.8333, 0.3333, 0.0633], ["C", 0.0, 0.6667, 0.0633], ["C", 0.0, 0.1667, 0.0633], ["Si", 0.1667, 0.5, 0.1015], ["Si", 0.3333, 0.8333, 0.1015], ["Si", 0.1667, 1.0, 0.1015], ["Si", 0.3333, 0.3333, 0.1015], ["Si", 0.5, 0.6667, 0.1015], ["Si", 0.5, 0.1667, 0.1015], ["Si", 0.6667, 0.5, 0.1015], ["Si", 0.8333, 0.8333, 0.1015], ["Si", 0.6667, 1.0, 0.1015], ["Si", 0.8333, 0.3333, 0.1015], ["Si", 0.0, 0.6667, 0.1015], ["Si", 0.0, 0.1667, 0.1015], ["C", 0.1667, 0.6667, 0.1142], ["C", 0.3333, 0.0, 0.1142], ["C", 0.1667, 0.1667, 0.1142], ["C", 0.3333, 0.5, 0.1142], ["C", 0.5, 0.8333, 0.1142], ["C", 0.5, 0.3333, 0.1142], ["C", 0.6667, 0.6667, 0.1142], ["C", 0.8333, 0.0, 0.1142], ["C", 0.6667, 0.1667, 0.1142], ["C", 0.8333, 0.5, 0.1142], ["C", 0.0, 0.8333, 0.1142], ["C", 0.0, 0.3333, 0.1142], ["Si", 0.1667, 0.6667, 0.1523], ["Si", 0.3333, 0.0, 0.1523], ["Si", 0.1667, 0.1667, 0.1523], ["Si", 0.3333, 0.5, 0.1523], ["Si", 0.5, 0.8333, 0.1523], ["Si", 0.5, 0.3333, 0.1523], ["Si", 0.6667, 0.6667, 0.1523], ["Si", 0.8333, 0.0, 0.1523], ["Si", 0.6667, 0.1667, 0.1523], ["Si", 0.8333, 0.5, 0.1523], ["Si", 0.0, 0.8333, 0.1523], ["Si", 0.0, 0.3333, 0.1523], ["C", 1.0, 0.5, 0.1649], ["C", 0.1667, 0.8333, 0.1649], ["C", 0.0, 0.0, 0.1649], ["C", 0.1667, 0.3333, 0.1649], ["C", 0.3333, 0.6667, 0.1649], ["C", 0.3333, 0.1667, 0.1649], ["C", 0.5, 0.5, 0.1649], ["C", 0.6667, 0.8333, 0.1649], ["C", 0.5, 1.0, 0.1649], ["C", 0.6667, 0.3333, 0.1649], ["C", 0.8333, 0.6667, 0.1649], ["C", 0.8333, 0.1667, 0.1649], ["Si", 1.0, 0.5, 0.203], ["Si", 0.1667, 0.8333, 0.203], ["Si", 0.0, 0.0, 0.203], ["Si", 0.1667, 0.3333, 0.203], ["Si", 0.3333, 0.6667, 0.203], ["Si", 0.3333, 0.1667, 0.203], ["Si", 0.5, 0.5, 0.203], ["Si", 0.6667, 0.8333, 0.203], ["Si", 0.5, 1.0, 0.203], ["Si", 0.6667, 0.3333, 0.203], ["Si", 0.8333, 0.6667, 0.203], ["Si", 0.8333, 0.1667, 0.203], ["C", 0.1667, 0.6667, 0.2157], ["C", 0.3333, 0.0, 0.2157], ["C", 0.1667, 0.1667, 0.2157], ["C", 0.3333, 0.5, 0.2157], ["C", 0.5, 0.8333, 0.2157], ["C", 0.5, 0.3333, 0.2157], ["C", 0.6667, 0.6667, 0.2157], ["C", 0.8333, 0.0, 0.2157], ["C", 0.6667, 0.1667, 0.2157], ["C", 0.8333, 0.5, 0.2157], ["C", 0.0, 0.8333, 0.2157], ["C", 0.0, 0.3333, 0.2157], ["H", 0.1667, 0.6667, 0.2373], ["H", 0.3333, 0.0, 0.2373], ["H", 0.1667, 0.1667, 0.2373], ["H", 0.3333, 0.5, 0.2373], ["H", 0.5, 0.8333, 0.2373], ["H", 0.5, 0.3333, 0.2373], ["H", 0.6667, 0.6667, 0.2373], ["H", 0.8333, 0.0, 0.2373], ["H", 0.6667, 0.1667, 0.2373], ["H", 0.8333, 0.5, 0.2373], ["H", 0.0, 0.8333, 0.2373], ["H", 0.0, 0.3333, 0.2373], ["Ga", 0.4048, 0.7311, 0.6477], ["Ba", 0.4364, 0.6466, 0.8608], ["O", 0.9797, 0.4986, 0.9659], ["O", 0.9209, 0.8841, 0.6605], ["Ga", 0.1207, 0.6516, 0.8603], ["Ga", 0.1996, 0.3981, 0.7963], ["O", 0.004, 0.0093, 0.5874], ["O", 0.1795, 0.845, 0.9652], ["Ga", 0.1969, 0.5081, 0.6063], ["Ga", 0.804, 0.6491, 0.7399], ["O", 0.5574, 0.4919, 0.8481], ["O", 0.8144, 0.4297, 0.6324], ["Ga", 0.6376, 0.3986, 0.6214], ["O", 0.3279, 0.5488, 0.6357], ["Ba", 0.8621, 0.349, 0.757], ["O", 0.64, 0.4856, 0.7534], ["O", 0.2816, 0.4049, 0.8297], ["Ba", 0.0383, 0.2581, 0.874], ["Ba", 0.1583, 0.6455, 0.9264], ["O", 0.2642, 0.8025, 0.7258], ["O", 0.654, 0.5754, 0.6312], ["O", 0.0125, 0.048, 0.7224], ["O", 0.0334, 0.7155, 0.8852], ["Ba", 0.9301, 0.3751, 0.6745], ["O", 0.78, 0.551, 0.7064], ["O", 0.3897, 0.0505, 0.9163], ["Ga", 0.6209, 0.3849, 0.7207], ["O", 0.7955, 0.2701, 0.8578], ["O", 0.0657, 0.207, 0.6713], ["O", 0.6654, 0.8311, 0.9665], ["O", 0.6348, 0.1426, 0.6697], ["Ba", 0.2555, 0.2667, 0.6279], ["O", 0.7647, 0.9773, 0.697], ["Ba", 0.5021, 0.366, 0.7966], ["O", 0.0679, 0.4636, 0.7218], ["O", 0.0331, 0.3745, 0.6263], ["Ga", 0.2731, 0.8302, 0.6844], ["O", 0.2789, 0.8061, 0.8443], ["O", 0.2919, 0.8159, 0.6448], ["O", 0.4993, 0.4992, 0.5843], ["Ba", 0.5344, 0.058, 0.8452], ["O", 0.1817, 0.8431, 0.5864], ["Ba", 0.446, 0.3455, 0.9261], ["O", 0.7024, 0.2454, 0.8012], ["Ga", 0.6525, 0.6586, 0.5994], ["O", 0.496, 0.0033, 0.9672], ["Ga", 0.6354, 0.0502, 0.7869], ["Ga", 0.3745, 0.3279, 0.8513], ["Ba", 0.1779, 0.7454, 0.7957], ["O", 0.4395, 0.7921, 0.6866], ["O", 0.1574, 0.3266, 0.9658], ["O", 0.5005, 0.5131, 0.9673], ["Ga", 0.8097, 0.489, 0.9524], ["O", 0.25, 0.2976, 0.7717], ["O", 0.7573, 0.4391, 0.9182], ["Ba", 0.1883, 0.994, 0.8726], ["O", 0.9771, 0.6658, 0.7504], ["O", 0.2941, 0.2875, 0.8846], ["Ba", 0.8609, 0.0358, 0.6231], ["O", 0.8224, 0.67, 0.5854], ["O", 0.7657, 0.0592, 0.7591], ["O", 0.5417, 0.6726, 0.9152], ["O", 0.18, 0.3531, 0.5849], ["O", 0.9957, 0.3001, 0.8041], ["Ba", 0.7803, 0.51, 0.8693], ["Ba", 0.4355, 0.0099, 0.6092], ["O", 0.8299, 0.6596, 0.9662], ["Ga", 0.8808, 0.3605, 0.6052], ["O", 0.6015, 0.8702, 0.6437], ["O", 0.3433, 0.6695, 0.9657], ["O", 0.3457, 0.1692, 0.5863], ["Ga", 0.9693, 0.027, 0.6851], ["O", 0.6201, 0.222, 0.7301], ["Ba", 0.9198, 0.0182, 0.8086], ["O", 0.9814, 0.5457, 0.8313], ["Ba", 0.3445, 0.0606, 0.7388], ["O", 0.665, 0.8269, 0.5863], ["Ba", 0.6821, 0.1515, 0.9278], ["O", 0.4844, 0.2471, 0.6389], ["O", 0.3315, 0.1624, 0.9672], ["Ba", 0.4532, 0.7505, 0.7498], ["O", 0.1841, 0.5495, 0.8803], ["Ga", 0.4875, 0.1884, 0.6746], ["O", 0.0139, 0.5156, 0.5844], ["O", 0.6552, 0.9517, 0.8151], ["Ba", 0.6726, 0.6764, 0.6777], ["Ba", 0.2098, 0.3254, 0.7207], ["O", 0.6713, 0.3343, 0.5869], ["O", 0.3259, 0.669, 0.5857], ["Ba", 0.013, 0.7371, 0.6286], ["Ga", 0.5048, 0.6737, 0.9504], ["O", 0.8367, 0.1703, 0.9683], ["O", 0.3825, 0.1748, 0.8358], ["O", 0.471, 0.328, 0.6959], ["O", 0.9948, 0.006, 0.9666], ["Ga", 0.0798, 0.6433, 0.7211], ["O", 0.7391, 0.7792, 0.74], ["O", 0.081, 0.6794, 0.6841], ["O", 0.262, 0.58, 0.782], ["O", 0.8208, 0.1853, 0.5858], ["Ga", 0.8741, 0.3412, 0.8245], ["Ga", 0.8226, 0.9743, 0.7338], ["Ga", 0.6117, 0.966, 0.6771], ["O", 0.9923, 0.0212, 0.8532], ["O", 0.6587, 0.3265, 0.968], ["O", 0.4469, 0.9618, 0.7754], ["Ga", 0.3396, 0.0091, 0.9511], ["Ba", 0.8387, 0.836, 0.9259], ["O", 0.9241, 0.1158, 0.9186], ["Ga", 0.9948, 0.1689, 0.952], ["O", 0.3251, 0.0239, 0.6861]]}, "structure_after_r2scan": {"lattice_angstrom": [[9.228, 5.328, 0.0], [-9.228, 5.328, 0.0], [0.0, 0.0, 49.605]], "sites_fractional": [["Si", 0.0015, 0.5048, 0.5514], ["Si", 0.1664, 0.8326, 0.554], ["Si", 0.0057, 0.003, 0.5549], ["Si", 0.1703, 0.337, 0.5525], ["Si", 0.3302, 0.6668, 0.5526], ["Si", 0.3358, 0.1695, 0.5541], ["Si", 0.4969, 0.4984, 0.5515], ["Si", 0.6703, 0.832, 0.5536], ["Si", 0.5015, 0.0019, 0.5435], ["Si", 0.6642, 0.3371, 0.5537], ["Si", 0.835, 0.669, 0.5525], ["Si", 0.8368, 0.171, 0.5534], ["C", 0.1677, 0.6693, 0.5392], ["C", 0.3333, 0.0007, 0.5398], ["C", 0.1693, 0.1691, 0.5405], ["C", 0.3338, 0.5034, 0.5392], ["C", 0.5023, 0.8335, 0.5406], ["C", 0.4999, 0.3337, 0.5397], ["C", 0.6667, 0.6671, 0.5396], ["C", 0.8346, 0.0021, 0.5416], ["C", 0.6693, 0.1709, 0.5403], ["C", 0.832, 0.5003, 0.5399], ["C", 0.002, 0.8354, 0.5405], ["C", 0.0011, 0.3353, 0.54], ["Si", 0.1662, 0.6667, 0.5017], ["Si", 0.3319, 1.0, 0.5011], ["Si", 0.1673, 0.1673, 0.5025], ["Si", 0.3327, 0.5, 0.5016], ["Si", 0.5003, 0.832, 0.5011], ["Si", 0.4999, 0.3337, 0.5019], ["Si", 0.6672, 0.6669, 0.5018], ["Si", 0.8344, 0.0003, 0.5027], ["Si", 0.668, 0.1686, 0.501], ["Si", 0.8325, 0.5003, 0.502], ["Si", 0.0003, 0.8334, 0.5024], ["Si", 0.0005, 0.3332, 0.502], ["C", 0.1667, 0.5, 0.4891], ["C", 0.3333, 0.8333, 0.4891], ["C", 0.1667, 1.0, 0.4891], ["C", 0.3333, 0.3333, 0.4891], ["C", 0.5, 0.6667, 0.4891], ["C", 0.5, 0.1667, 0.4891], ["C", 0.6667, 0.5, 0.4891], ["C", 0.8333, 0.8333, 0.4891], ["C", 0.6667, 1.0, 0.4891], ["C", 0.8333, 0.3333, 0.4891], ["C", 0.0, 0.6667, 0.4891], ["C", 0.0, 0.1667, 0.4891], ["Si", 0.1667, 0.5, 0.4509], ["Si", 0.3333, 0.8333, 0.4509], ["Si", 0.1667, 1.0, 0.4509], ["Si", 0.3333, 0.3333, 0.4509], ["Si", 0.5, 0.6667, 0.4509], ["Si", 0.5, 0.1667, 0.4509], ["Si", 0.6667, 0.5, 0.4509], ["Si", 0.8333, 0.8333, 0.4509], ["Si", 0.6667, 1.0, 0.4509], ["Si", 0.8333, 0.3333, 0.4509], ["Si", 0.0, 0.6667, 0.4509], ["Si", 0.0, 0.1667, 0.4509], ["C", 0.1667, 0.6667, 0.4382], ["C", 0.3333, 0.0, 0.4382], ["C", 0.1667, 0.1667, 0.4382], ["C", 0.3333, 0.5, 0.4382], ["C", 0.5, 0.8333, 0.4382], ["C", 0.5, 0.3333, 0.4382], ["C", 0.6667, 0.6667, 0.4382], ["C", 0.8333, 0.0, 0.4382], ["C", 0.6667, 0.1667, 0.4382], ["C", 0.8333, 0.5, 0.4382], ["C", 0.0, 0.8333, 0.4382], ["C", 0.0, 0.3333, 0.4382], ["Si", 0.1667, 0.6667, 0.4002], ["Si", 0.3333, 0.0, 0.4002], ["Si", 0.1667, 0.1667, 0.4002], ["Si", 0.3333, 0.5, 0.4002], ["Si", 0.5, 0.8333, 0.4002], ["Si", 0.5, 0.3333, 0.4002], ["Si", 0.6667, 0.6667, 0.4002], ["Si", 0.8333, 0.0, 0.4002], ["Si", 0.6667, 0.1667, 0.4002], ["Si", 0.8333, 0.5, 0.4002], ["Si", 0.0, 0.8333, 0.4002], ["Si", 0.0, 0.3333, 0.4002], ["C", 1.0, 0.5, 0.3876], ["C", 0.1667, 0.8333, 0.3876], ["C", 0.0, 0.0, 0.3876], ["C", 0.1667, 0.3333, 0.3876], ["C", 0.3333, 0.6667, 0.3876], ["C", 0.3333, 0.1667, 0.3876], ["C", 0.5, 0.5, 0.3876], ["C", 0.6667, 0.8333, 0.3876], ["C", 0.5, 1.0, 0.3876], ["C", 0.6667, 0.3333, 0.3876], ["C", 0.8333, 0.6667, 0.3876], ["C", 0.8333, 0.1667, 0.3876], ["Si", 1.0, 0.5, 0.3494], ["Si", 0.1667, 0.8333, 0.3494], ["Si", 0.0, 0.0, 0.3494], ["Si", 0.1667, 0.3333, 0.3494], ["Si", 0.3333, 0.6667, 0.3494], ["Si", 0.3333, 0.1667, 0.3494], ["Si", 0.5, 0.5, 0.3494], ["Si", 0.6667, 0.8333, 0.3494], ["Si", 0.5, 1.0, 0.3494], ["Si", 0.6667, 0.3333, 0.3494], ["Si", 0.8333, 0.6667, 0.3494], ["Si", 0.8333, 0.1667, 0.3494], ["C", 0.1667, 0.6667, 0.3367], ["C", 0.3333, 0.0, 0.3367], ["C", 0.1667, 0.1667, 0.3367], ["C", 0.3333, 0.5, 0.3367], ["C", 0.5, 0.8333, 0.3367], ["C", 0.5, 0.3333, 0.3367], ["C", 0.6667, 0.6667, 0.3367], ["C", 0.8333, 0.0, 0.3367], ["C", 0.6667, 0.1667, 0.3367], ["C", 0.8333, 0.5, 0.3367], ["C", 0.0, 0.8333, 0.3367], ["C", 0.0, 0.3333, 0.3367], ["H", 0.1667, 0.6667, 0.3151], ["H", 0.3333, 0.0, 0.3151], ["H", 0.1667, 0.1667, 0.3151], ["H", 0.3333, 0.5, 0.3151], ["H", 0.5, 0.8333, 0.3151], ["H", 0.5, 0.3333, 0.3151], ["H", 0.6667, 0.6667, 0.3151], ["H", 0.8333, 0.0, 0.3151], ["H", 0.6667, 0.1667, 0.3151], ["H", 0.8333, 0.5, 0.3151], ["H", 0.0, 0.8333, 0.3151], ["H", 0.0, 0.3333, 0.3151], ["Si", 0.9964, 0.4967, 0.9996], ["Si", 0.1666, 0.8313, 0.9988], ["Si", 0.9993, 0.9982, 1.0], ["Si", 0.166, 0.3324, 0.9992], ["Si", 0.3346, 0.6656, 0.9994], ["Si", 0.331, 0.1639, 1.0], ["Si", 0.4994, 0.4991, 0.0003], ["Si", 0.668, 0.8337, 1.0], ["Si", 0.4999, 0.9979, 0.0006], ["Si", 0.6619, 0.3278, 0.001], ["Si", 0.8313, 0.6642, 0.9998], ["Si", 0.8325, 0.166, 0.0013], ["C", 0.1658, 0.6643, 0.0113], ["C", 0.3318, 0.9974, 0.0127], ["C", 0.1658, 0.1658, 0.0124], ["C", 0.332, 0.4985, 0.0123], ["C", 0.5001, 0.8316, 0.0126], ["C", 0.4972, 0.3314, 0.0126], ["C", 0.6668, 0.6662, 0.0126], ["C", 0.8332, 0.9988, 0.0129], ["C", 0.6653, 0.1641, 0.0133], ["C", 0.8307, 0.4974, 0.0127], ["C", 0.9996, 0.831, 0.0116], ["C", 0.0004, 0.3336, 0.0127], ["Si", 0.1667, 0.6662, 0.0502], ["Si", 0.3327, 0.9993, 0.0506], ["Si", 0.1665, 0.1667, 0.0505], ["Si", 0.3327, 0.4995, 0.0505], ["Si", 0.5, 0.8329, 0.0506], ["Si", 0.4992, 0.333, 0.0507], ["Si", 0.6668, 0.6667, 0.0506], ["Si", 0.8331, 0.9994, 0.0508], ["Si", 0.6664, 0.1661, 0.051], ["Si", 0.8329, 0.4996, 0.0507], ["Si", 0.0001, 0.833, 0.0503], ["Si", 0.0004, 0.3337, 0.0506], ["C", 0.1667, 0.5, 0.0633], ["C", 0.3333, 0.8333, 0.0633], ["C", 0.1667, 1.0, 0.0633], ["C", 0.3333, 0.3333, 0.0633], ["C", 0.5, 0.6667, 0.0633], ["C", 0.5, 0.1667, 0.0633], ["C", 0.6667, 0.5, 0.0633], ["C", 0.8333, 0.8333, 0.0633], ["C", 0.6667, 1.0, 0.0633], ["C", 0.8333, 0.3333, 0.0633], ["C", 0.0, 0.6667, 0.0633], ["C", 0.0, 0.1667, 0.0633], ["Si", 0.1667, 0.5, 0.1015], ["Si", 0.3333, 0.8333, 0.1015], ["Si", 0.1667, 1.0, 0.1015], ["Si", 0.3333, 0.3333, 0.1015], ["Si", 0.5, 0.6667, 0.1015], ["Si", 0.5, 0.1667, 0.1015], ["Si", 0.6667, 0.5, 0.1015], ["Si", 0.8333, 0.8333, 0.1015], ["Si", 0.6667, 1.0, 0.1015], ["Si", 0.8333, 0.3333, 0.1015], ["Si", 0.0, 0.6667, 0.1015], ["Si", 0.0, 0.1667, 0.1015], ["C", 0.1667, 0.6667, 0.1142], ["C", 0.3333, 0.0, 0.1142], ["C", 0.1667, 0.1667, 0.1142], ["C", 0.3333, 0.5, 0.1142], ["C", 0.5, 0.8333, 0.1142], ["C", 0.5, 0.3333, 0.1142], ["C", 0.6667, 0.6667, 0.1142], ["C", 0.8333, 0.0, 0.1142], ["C", 0.6667, 0.1667, 0.1142], ["C", 0.8333, 0.5, 0.1142], ["C", 0.0, 0.8333, 0.1142], ["C", 0.0, 0.3333, 0.1142], ["Si", 0.1667, 0.6667, 0.1523], ["Si", 0.3333, 0.0, 0.1523], ["Si", 0.1667, 0.1667, 0.1523], ["Si", 0.3333, 0.5, 0.1523], ["Si", 0.5, 0.8333, 0.1523], ["Si", 0.5, 0.3333, 0.1523], ["Si", 0.6667, 0.6667, 0.1523], ["Si", 0.8333, 0.0, 0.1523], ["Si", 0.6667, 0.1667, 0.1523], ["Si", 0.8333, 0.5, 0.1523], ["Si", 0.0, 0.8333, 0.1523], ["Si", 0.0, 0.3333, 0.1523], ["C", 1.0, 0.5, 0.1649], ["C", 0.1667, 0.8333, 0.1649], ["C", 0.0, 0.0, 0.1649], ["C", 0.1667, 0.3333, 0.1649], ["C", 0.3333, 0.6667, 0.1649], ["C", 0.3333, 0.1667, 0.1649], ["C", 0.5, 0.5, 0.1649], ["C", 0.6667, 0.8333, 0.1649], ["C", 0.5, 1.0, 0.1649], ["C", 0.6667, 0.3333, 0.1649], ["C", 0.8333, 0.6667, 0.1649], ["C", 0.8333, 0.1667, 0.1649], ["Si", 1.0, 0.5, 0.203], ["Si", 0.1667, 0.8333, 0.203], ["Si", 0.0, 0.0, 0.203], ["Si", 0.1667, 0.3333, 0.203], ["Si", 0.3333, 0.6667, 0.203], ["Si", 0.3333, 0.1667, 0.203], ["Si", 0.5, 0.5, 0.203], ["Si", 0.6667, 0.8333, 0.203], ["Si", 0.5, 1.0, 0.203], ["Si", 0.6667, 0.3333, 0.203], ["Si", 0.8333, 0.6667, 0.203], ["Si", 0.8333, 0.1667, 0.203], ["C", 0.1667, 0.6667, 0.2157], ["C", 0.3333, 0.0, 0.2157], ["C", 0.1667, 0.1667, 0.2157], ["C", 0.3333, 0.5, 0.2157], ["C", 0.5, 0.8333, 0.2157], ["C", 0.5, 0.3333, 0.2157], ["C", 0.6667, 0.6667, 0.2157], ["C", 0.8333, 0.0, 0.2157], ["C", 0.6667, 0.1667, 0.2157], ["C", 0.8333, 0.5, 0.2157], ["C", 0.0, 0.8333, 0.2157], ["C", 0.0, 0.3333, 0.2157], ["H", 0.1667, 0.6667, 0.2373], ["H", 0.3333, 0.0, 0.2373], ["H", 0.1667, 0.1667, 0.2373], ["H", 0.3333, 0.5, 0.2373], ["H", 0.5, 0.8333, 0.2373], ["H", 0.5, 0.3333, 0.2373], ["H", 0.6667, 0.6667, 0.2373], ["H", 0.8333, 0.0, 0.2373], ["H", 0.6667, 0.1667, 0.2373], ["H", 0.8333, 0.5, 0.2373], ["H", 0.0, 0.8333, 0.2373], ["H", 0.0, 0.3333, 0.2373], ["Ga", 0.4237, 0.7317, 0.648], ["Ba", 0.4472, 0.6014, 0.863], ["O", 0.9812, 0.4951, 0.9662], ["O", 0.9296, 0.8611, 0.6598], ["Ga", 0.1396, 0.6106, 0.8599], ["Ga", 0.2128, 0.345, 0.7954], ["O", 0.0129, 0.0088, 0.5871], ["O", 0.1774, 0.8359, 0.9653], ["Ga", 0.2302, 0.5171, 0.6068], ["Ga", 0.8082, 0.6198, 0.74], ["O", 0.5744, 0.4546, 0.8456], ["O", 0.8114, 0.3934, 0.6332], ["Ga", 0.6406, 0.3748, 0.6219], ["O", 0.3694, 0.5565, 0.6342], ["Ba", 0.8584, 0.307, 0.7553], ["O", 0.6227, 0.4882, 0.7531], ["O", 0.2858, 0.3559, 0.8295], ["Ba", 0.0541, 0.2261, 0.8742], ["Ba", 0.1635, 0.6221, 0.9268], ["O", 0.2715, 0.766, 0.7269], ["O", 0.6605, 0.5542, 0.6311], ["O", 0.0328, 0.0415, 0.7194], ["O", 0.0541, 0.6829, 0.8828], ["Ba", 0.9418, 0.3564, 0.6749], ["O", 0.7768, 0.5004, 0.7092], ["O", 0.3886, 0.0318, 0.9167], ["Ga", 0.603, 0.3576, 0.7247], ["O", 0.8113, 0.2332, 0.8569], ["O", 0.0658, 0.186, 0.6655], ["O", 0.6663, 0.8284, 0.9666], ["O", 0.6419, 0.141, 0.6806], ["Ba", 0.2671, 0.2598, 0.6262], ["O", 0.7813, 0.9683, 0.695], ["Ba", 0.5205, 0.3094, 0.7942], ["O", 0.0685, 0.4323, 0.7226], ["O", 0.0676, 0.4119, 0.6277], ["Ga", 0.2758, 0.8056, 0.6854], ["O", 0.3046, 0.7558, 0.8436], ["O", 0.2947, 0.7983, 0.6457], ["O", 0.4936, 0.4944, 0.5843], ["Ba", 0.5519, 0.014, 0.8454], ["O", 0.1809, 0.8389, 0.5862], ["Ba", 0.4567, 0.3367, 0.9268], ["O", 0.7182, 0.2074, 0.8009], ["Ga", 0.6517, 0.6428, 0.5999], ["O", 0.4974, 0.0002, 0.9676], ["Ga", 0.6491, 0.0125, 0.7865], ["Ga", 0.3934, 0.2912, 0.8499], ["Ba", 0.2028, 0.6883, 0.7951], ["O", 0.4542, 0.7788, 0.6868], ["O", 0.1573, 0.3253, 0.9658], ["O", 0.5003, 0.5073, 0.9673], ["Ga", 0.8129, 0.4853, 0.9525], ["O", 0.2482, 0.2232, 0.7732], ["O", 0.7626, 0.434, 0.9181], ["Ba", 0.2058, 0.9615, 0.8734], ["O", 0.9803, 0.6367, 0.7517], ["O", 0.3171, 0.2659, 0.8836], ["Ba", 0.8658, 0.0187, 0.6223], ["O", 0.824, 0.666, 0.5854], ["O", 0.7689, 0.0247, 0.7565], ["O", 0.5452, 0.6674, 0.9156], ["O", 0.1813, 0.353, 0.5852], ["O", 0.0079, 0.2587, 0.802], ["Ba", 0.7977, 0.4777, 0.868], ["Ba", 0.4306, 0.9913, 0.6077], ["O", 0.8292, 0.6546, 0.9662], ["Ga", 0.9061, 0.3591, 0.6058], ["O", 0.6087, 0.8917, 0.6431], ["O", 0.3464, 0.6667, 0.966], ["O", 0.3476, 0.1618, 0.5861], ["Ga", 0.9858, 0.0145, 0.6823], ["O", 0.5865, 0.2068, 0.7439], ["Ba", 0.9408, 0.9803, 0.8097], ["O", 0.0034, 0.504, 0.8305], ["Ba", 0.3207, 0.0138, 0.7422], ["O", 0.6653, 0.8156, 0.587], ["Ba", 0.6817, 0.139, 0.9287], ["O", 0.4874, 0.2228, 0.6405], ["O", 0.3312, 0.1549, 0.9669], ["Ba", 0.4773, 0.7234, 0.7471], ["O", 0.1943, 0.5092, 0.8822], ["Ga", 0.482, 0.1666, 0.6766], ["O", 0.0072, 0.5159, 0.5841], ["O", 0.6825, 0.9221, 0.8142], ["Ba", 0.6952, 0.6569, 0.6787], ["Ba", 0.2283, 0.3132, 0.7262], ["O", 0.6638, 0.3257, 0.5866], ["O", 0.333, 0.6763, 0.5854], ["Ba", 0.0163, 0.7094, 0.6269], ["Ga", 0.5074, 0.6687, 0.9509], ["O", 0.8383, 0.1678, 0.9685], ["O", 0.3999, 0.1332, 0.8365], ["O", 0.4627, 0.3019, 0.6984], ["O", 0.9955, 0.0024, 0.9669], ["Ga", 0.0847, 0.6132, 0.7224], ["O", 0.7651, 0.7627, 0.7331], ["O", 0.0833, 0.6555, 0.6859], ["O", 0.2827, 0.5197, 0.777], ["O", 0.8319, 0.1846, 0.5867], ["Ga", 0.8902, 0.3001, 0.8237], ["Ga", 0.8422, 0.9578, 0.7308], ["Ga", 0.6224, 0.9623, 0.6785], ["O", 0.998, 0.9772, 0.8554], ["O", 0.6599, 0.3242, 0.9679], ["O", 0.4578, 0.9149, 0.7769], ["Ga", 0.3379, 0.9983, 0.9516], ["Ba", 0.8406, 0.8306, 0.9267], ["O", 0.9249, 0.1089, 0.919], ["Ga", 0.9959, 0.1648, 0.9524], ["O", 0.3253, 0.9977, 0.6887]]}, "definitions": "The barrier for holes is the channel's valence edge less the insulator's, and that for electrons is the insulator's conduction edge less the channel's. By our own rule, the glass's valence edge passes over one filled level for every 20 anions, which in oxides usually puts it 0.2 to 0.7 eV under the highest, and with nitrogen can put it further. Its conduction edge passes over up to as many empty levels that are spread over fewer than ten atoms.", "run_times": ["r²SCAN and HSE06 on the channel's crystal (8 atoms): 8 s on 16 vCPUs (Intel Xeon).", "melt, quench and vibrations of the glass with PET-MAD, 6 runs (108 atoms): 1,733 to 1,853 s each on 4 vCPUs (AMD EPYC).", "r²SCAN relaxation of the glass in the DFT code, 6 runs (108 atoms): 305 to 753 s each on 16 vCPUs (AMD EPYC, Intel Xeon).", "levels of the glass in the DFT code, once with HSE06 and twice with dielectric-dependent PBE0, 6 runs (108 atoms): 420 to 962 s each on 16 vCPUs (AMD EPYC, Intel Xeon).", "melt and quench of the insulator on the channel with PET-MAD, 10 runs (279 atoms): 776 to 3,261 s each on 16 vCPUs (AMD EPYC, Intel Xeon).", "r²SCAN relaxation of the stack in the DFT code, 10 runs (375 atoms): 189 to 953 s each on 16 vCPUs (AMD EPYC, Intel Xeon)."]}